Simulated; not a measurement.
{"formula": "Mn3Ta2S8", "space_group": "Pbam", "property": "surface energy and work function", "of": {"face": "(0 1 0)", "termination": "S, with Mn at 0.83 Å and S at 1.93 Å beneath it as cut"}, "method": {"name": "r²SCAN on a slab", "program": "dft", "known_error": "In our r²SCAN tests on four faces of Fe and Ni, work functions were 0.25 to 1.0 eV too low, and Fe's mean surface energy matched measurement; other magnets' are untested."}, "notes": ["The slab was started in the crystal's magnetic order, and no other was tried at the face.", "The surface stress is rough: in our test on one face of a metal, it went from 0.8 to 1.9 N/m with the mesh and the thickness.", "The moments are sizes, for each element's outermost atoms, however deep those lie. Each is within a sphere whose radius is about 0.4 of its atom's shortest bond, so a change in that bond at the face changes the value by that alone.", "The cut isn't flat, but goes round some atoms.", "The cut breaks 5.6 Mn–S (2.46 Å) bonds per nm², for the two new faces together.", "The slab is bare and stoichiometric. A learned potential (PET-OMat) chose its cut and starting positions, from which r²SCAN relaxed it. A reconstruction may have been missed, and no other thickness was tried.", "The values leave out spin–orbit coupling.", "The remaining notes are on the crystal's structure and ground state.", "Without a U, r²SCAN can turn an insulating sulfide or selenide with moments into a metal, as r²SCAN did GaV₄S₈ in our tests, though most such metals had no gap in HSE06 either.", "r²SCAN can give a metal moments that are too large, or that the real one lacks, and can choose the wrong order."], "caution": "Some of these results are doubtful; see the notes after them.", "structure": {"cell": {"a": 10.694, "b": 14.803, "c": 3.337}, "sites": [["Mn", "2a", 0, 0, 0], ["Mn", "4g", 0.1431, 0.2714, 0], ["Ta", "4h", 0.1875, 0.8794, 0.5], ["S", "4g", 0.0207, 0.8451, 0], ["S", "4g", 0.2134, 1.0009, 0], ["S", "4h", 0.0814, 0.3704, 0.5], ["S", "4h", 0.2283, 0.715, 0.5]], "relaxed_in": "r²SCAN", "starting_structure": "a guess, made by putting other elements into another crystal's structure, and relaxing or resizing it with learned potentials", "slab": {"atoms": 26, "thickness_A": 14.8, "surface_cell": {"a": 3.34, "b": 10.69, "gamma": 90.0}}}, "values": {"surface_energy_J_per_m2": 0.31, "work_function_eV": 5.31, "tensile_surface_stress_averaged_over_directions_N_per_m": 0.2, "outer_atoms_move_out_from_slab_middle_A": {"S": -0.01}, "moment_within_spheres_of_topmost_atoms_μB": {"Mn": 3.26}, "their_moment_within_spheres_in_the_crystal_μB": {"Mn": 3.17}}, "ground_state": {"method": "r²SCAN", "program": "dft", "energy_above_hull_meV_per_atom": 67, "magnetic_order": "ferromagnetic"}, "notes_on_the_results": {"notes": ["The atoms of so soft a crystal can stay where the learned potential left them, with forces under the limit, so the outer atoms' moves are unsure."]}, "run_times": {"this_property": ["The learned potential PET-OMat, first guess at the structure, which DFT may not use (26 atoms): 8 s on 4 vCPUs (AMD EPYC).", "The learned potential PET-OMat, screening and relaxations of candidate slabs, 4 runs: from 49 s (at most 96 atoms, 1 face) to 6.4 min (at most 152 atoms, 5 faces) on 16 vCPUs, summing to 12 min.", "r²SCAN relaxation in a fixed cell, 3 runs (spin-polarised, cell with vacuum, 5 steps): from 71 s (26 atoms, 44 k-points) to 2.2 min (52 atoms, 22 k-points) on 16 vCPUs (AMD EPYC), summing to 4.8 min.", "r²SCAN single point, 6 runs (spin-polarised): from 64 s (26 atoms, 476 k-points) to 2.1 min (52 atoms, 51 k-points, cell with vacuum) on 16 vCPUs (AMD EPYC), summing to 8.9 min.", "Together these used 6.9 vCPU-hours.", "These runs were for 3 cuts of its faces together."]}}